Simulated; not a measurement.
{"formula": "Tl4Ta2S11", "space_group": "P-1", "property": "relaxed structure and ground state", "method": {"name": "optB88-vdW", "program": "VASP 6.6.1", "in_general": "The crystal is relaxed with density functional theory in VASP, a plane-wave PAW code, using optB88-vdW, a nonlocal van der Waals functional, with spin. DFT starts from a learned potential's guess (PET-MAD or PET-OMat) where that lies near the starting structure, and from the starting structure too where the guess goes far. A few collinear magnetic orders are tried wherever a moment survives, and the relaxation keeps the starting symmetry unless such an order lowers it. All this is at 0 K, for perfectly ordered crystals, without zero-point energy, spin–orbit coupling or a Hubbard U. VASP gives the energies, forces and stresses, and our own optimiser moves the atoms and the cell, with the stress corrected for the finite cutoff.", "caveats": ["Spin–orbit coupling, which is left out, may narrow this gap. In our tests on 202 insulators with thallium, pooled over methods from PBE and r²SCAN to hybrids and G₀W₀, it took 0.15 eV off the gap in the median, and up to 1.0."]}, "values": {"volume_Å3_per_atom": 26.24, "density_g_per_cm3": 5.7, "formation_energy_eV_per_atom": -0.638, "band_gap_eV": 1.4, "least_direct_gap_eV": 1.46, "magnetic_order": "none"}, "structure": {"cell": {"a": 7.868, "b": 8.909, "c": 13.382, "alpha": 72.48, "beta": 88.86, "gamma": 85.95}, "sites": [["Tl", "2i", -0.0026, 0.2816, 0.3846], ["Tl", "2i", 0.2508, 0.582, 0.918], ["Tl", "2i", 0.2792, 0.0314, 0.929], ["Tl", "2i", 0.4359, 0.2374, 0.522], ["Ta", "2i", 0.1654, 0.8925, 0.3097], ["Ta", "2i", 0.3796, 0.6343, 0.1968], ["S", "2i", 0.0293, 0.3168, 0.6179], ["S", "2i", 0.0919, 0.927, 0.7514], ["S", "2i", 0.1033, 0.5613, 0.1524], ["S", "2i", 0.1092, 0.8058, 0.1309], ["S", "2i", 0.1378, 0.1429, 0.1669], ["S", "2i", 0.2289, 0.9625, 0.4559], ["S", "2i", 0.2296, 0.6004, 0.3896], ["S", "2i", 0.3871, 0.5114, 0.686], ["S", "2i", 0.4562, 0.3482, 0.2557], ["S", "2i", 0.4632, 0.8699, 0.2463], ["S", "2i", 0.4885, 0.2932, 0.9653]], "relaxed_in": "optB88-vdW", "starting_structure": "a measured one from the Crystallography Open Database", "before_relaxation": {"space_group": "P-1", "cell": {"a": 7.837, "b": 8.902, "c": 13.176, "alpha": 72.69, "beta": 88.74, "gamma": 85.67}, "sites": [["Tl", "2i", 0.0016, 0.2809, 0.382], ["Tl", "2i", 0.249, 0.5836, 0.9148], ["Tl", "2i", 0.2805, 0.0342, 0.9317], ["Tl", "2i", 0.4362, 0.2377, 0.5264], ["Ta", "2i", 0.1626, 0.8912, 0.3095], ["Ta", "2i", 0.3792, 0.6347, 0.1955], ["S", "2i", 0.027, 0.3195, 0.6167], ["S", "2i", 0.0966, 0.9327, 0.7501], ["S", "2i", 0.104, 0.5601, 0.1519], ["S", "2i", 0.107, 0.8018, 0.13], ["S", "2i", 0.1286, 0.1423, 0.1677], ["S", "2i", 0.2274, 0.9607, 0.4554], ["S", "2i", 0.2299, 0.5995, 0.3903], ["S", "2i", 0.3858, 0.5087, 0.6865], ["S", "2i", 0.4588, 0.3504, 0.2578], ["S", "2i", 0.4595, 0.8722, 0.243], ["S", "2i", 0.4888, 0.2976, 0.967]]}}, "measured": ["Measured at an unlisted temperature: a = 7.837 Å, b = 8.902 Å, c = 13.176 Å, α = 72.69°, β = 88.74° and γ = 85.67° (Teske and Bensch, Zeitschrift für anorganische und allgemeine Chemie 627, 385, 2001; COD 1535383). The relaxed volume is 2.0% larger. In the measured cell, the relaxed fractional coordinates put every atom within 0.08 Å of its measured place."], "notes_on_the_results": {"notes": ["Relaxed Tl₄Ta₂S₁₁: space group P-1, 34 atoms in the primitive cell, 26.24 Å³ per atom, 5.70 g/cm³", "Neighbours: Tl1 has 9 S at 3.09 to 3.62 Å [1 more S at 3.85 Å]. Tl2 has 7 S at 2.98 to 3.48 Å [1 more S at 3.75 Å]. Tl3 has 6 S at 3.03 to 3.29 Å [1 more S at 3.74 Å]. Tl4 has 8 S at 3.04 to 3.53 Å [1 more S at 3.74 Å]. Ta1 and Ta2 have 7 S at 2.30 to 2.78 Å [distorted TaS₇ pentagonal bipyramid]. S1, S2, S3 and S8 have 1 S at 2.11 to 2.13 Å, 1 Ta at 2.45 to 2.48 Å (S–S–Ta 64 to 67°) and 3 Tl at 3.09 to 3.56 Å. S4 has 1 S at 2.11 Å, 2 Ta at 2.54 and 2.78 Å and 2 Tl at 3.18 and 3.29 Å. S5 has 1 S at 2.13 Å, 1 Ta at 2.46 Å (S–S–Ta 65°) and 1 Tl at 3.62 Å. S6 and S11 have 1 Ta at 2.30 to 2.32 Å and 4 Tl at 2.98 to 3.37 Å. S7 has 1 S at 2.11 Å, 2 Ta at 2.52 and 2.76 Å and 3 Tl (1 at 3.48, 1 at 3.49 and 1 at 3.50 Å). S9 has 1 S at 2.13 Å, 1 Ta at 2.46 Å (S–S–Ta 64°) and 2 Tl at 3.20 and 3.40 Å. S10 has 2 Ta at 2.49 and 2.52 Å (87° apart) and 2 Tl at 3.03 and 3.06 Å. The shortest Ta–Ta distance is 3.44 Å, Tl–Ta 3.80 Å and Tl–Tl 3.88 Å.", "Formation energy: −0.638 eV per atom, from hcp Tl (space group P6_3/mmc), bcc Ta (space group Im-3m) and orthorhombic S₈ (space group Fddd).", "Magnetism: no moments survive from a start with parallel spins.", "Band gap (optB88-vdW): 1.40 eV, indirect, from a point near k = (−0.15, 0.21, 0.05) to a point near k = (−0.26, 0.45, 0.56). At their nearest, the two edges' k-points lie 0.28 Å⁻¹ apart. The least direct gap is 1.46 eV, at a point near k = (0.17, −0.21, 0). Spin–orbit coupling, which is left out, may narrow this gap. In our tests on 202 insulators with thallium, pooled over methods from PBE and r²SCAN to hybrids and G₀W₀, it took 0.15 eV off the gap in the median, and up to 1.0. Here k is in the reciprocal axes of the conventional cell."]}, "run_times": {"this_calculation": ["The learned potential PET-MAD, first guess at the structure, which DFT may not use (34 atoms): 15 s on 4 vCPUs (Intel Xeon).", "VASP, optB88-vdW single point (34 atoms, 8 k-points, spin-polarised, light settings): 44 min on 32 vCPUs (Intel Xeon).", "The learned potential PET-OMat, finite-difference Hessian to precondition DFT's relaxation, 2 runs (34 atoms): 13 to 21 s each on 4 vCPUs (Intel Xeon).", "VASP, optB88-vdW relaxation, 2 runs (34 atoms): 17 min (24 k-points, 3 steps) and 20 min (8 k-points, 6 steps) on 32 vCPUs (Intel Xeon).", "VASP, optB88-vdW single point with band energies (34 atoms, 18 k-points, bands at 151 k-points): 29 min on 32 vCPUs (Intel Xeon).", "Together these used 59 vCPU-hours."]}}